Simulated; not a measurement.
{"formula": "La4Ni3C5", "space_group": "C2/m", "property": "relaxed structure and formation energy", "method": {"name": "r²SCAN", "program": "dft", "known_error": "On alloys and other crystals with few anions or none in our tests, it missed measured formation enthalpies by 0.05 eV per atom and volumes by 1.5% on average. Its competing phases and elements may have used any of our builds. Put on one zero, their energies agreed within 0.13 meV per atom in nine of ten, but about one magnetic run in fifty ended in another state."}, "notes": ["A learned potential took the relaxation's first steps, and DFT finished it. No distortion of lower symmetry was looked for, except any that an order of spins or orbitals brings, so the crystal may be unstable against one.", "The hull is built from a list of measured and predicted phases of these elements, in the same method. Most of those were relaxed by a learned potential and then loosely by DFT, which in a few left the potential's cell as it was.", "In our tests the cohesive energies of 22 transition metals missed by 0.4 eV per atom on average, and a compound carries its elements' errors in proportion.", "The states at the Fermi level are averaged over about 0.1 eV.", "A label such as La1 counts that element's sites, in the structure's order.", "Our list of phases has no other structure of this formula, so none was compared."], "values": {"formation_energy_eV_per_atom": -0.321, "energy_above_hull_meV_per_atom": 0, "cohesive_energy_eV_per_atom": 5.97, "band_gap_eV": 0.0, "states_at_fermi_level_per_eV_per_atom": 0.48, "unenhanced_sommerfeld_coefficient_mJ_per_K2_per_mol_of_atoms": 1.13, "density_g_per_cm3": 6.51, "volume_Å3_per_atom": 16.84, "magnetic_order": "none", "dimensions_of_bonding": 3, "is_polar": false, "nearest_neighbours_Å": {"C–C": 1.34, "Ni–C": 1.82, "La–C": 2.52}, "neighbours": {"La1": "7 C at 2.52 to 3.23 Å, 2 Ni at 3.04 Å and 8 La at 3.50 to 3.85 Å [3 more C at 3.82 to 3.93 Å]", "La2": "5 C (2 at 2.70, 2 at 2.71 and 1 at 2.73 Å), 6 Ni at 3.14 to 3.41 Å and 7 La at 3.71 to 3.85 Å", "Ni1": "2 C at 1.92 Å (180° apart), 4 Ni at 2.65 Å and 4 La at 3.33 Å", "Ni2": "2 C at 1.82 and 1.85 Å (176° apart), 2 Ni at 2.65 Å and 6 La at 3.04 to 3.41 Å", "C1": "4 Ni (2 at 1.82 and 2 at 1.92 Å) and 2 La at 2.73 Å", "C2": "1 C at 1.34 Å and 5 La (1 at 2.52, 2 at 2.71 and 2 at 2.74 Å)", "C3": "1 C at 1.34 Å, 1 Ni at 1.85 Å (C–C–Ni 154°) and 4 La (2 at 2.70 and 2 at 3.00 Å)"}, "lowest_mixture_of_other_formulas": [{"formula": "LaNiC2", "space_group": "Amm2", "share_of_atoms": 0.542, "formation_energy_eV_per_atom": -0.342, "structure_is_from": "the Materials Project"}, {"formula": "La4C7", "space_group": "P2_1/c", "share_of_atoms": 0.229, "formation_energy_eV_per_atom": -0.325, "structure_is_by_analogy": true}, {"formula": "LaNi", "space_group": "Cmcm", "share_of_atoms": 0.229, "formation_energy_eV_per_atom": -0.264, "structure_is_from": "the Materials Project"}], "energy_above_that_mixture_meV_per_atom": -1}, "structure": {"cell": {"a": 11.852, "b": 3.84, "c": 9.492, "beta": 110.73}, "sites": [["La", "4i", 0.1032, 0, 0.4059], ["La", "4i", 0.2588, 0, 0.8368], ["Ni", "2a", 0, 0, 0], ["Ni", "4i", 0.4532, 0, 0.1631], ["C", "2b", 0, 0.5, 0], ["C", "4i", 0.3069, 0, 0.3779], ["C", "4i", 0.3951, 0, 0.3201]], "relaxed_in": "r²SCAN", "before_relaxation": {"source": "a calculated one from the Alexandria database", "space_group": "C2/m", "cell": {"a": 11.866, "b": 3.841, "c": 9.517, "beta": 110.99}, "sites": [["La", "4i", 0.1027, 0, 0.4075], ["La", "4i", 0.2604, 0, 0.836], ["Ni", "2a", 0, 0, 0], ["Ni", "4i", 0.453, 0, 0.1648], ["C", "2b", 0, 0.5, 0], ["C", "4i", 0.3048, 0, 0.3786], ["C", "4i", 0.3949, 0, 0.3235]]}}, "notes_on_the_results": {"notes": ["Through its 7 C, La1 shares faces with 4 La, edges with 7 La, and corners with 4 La. Through its 5 C, La2 shares a face with 1 La, edges with 5 La, and corners with 5 La (La–C–La 93 to 180°). That count leaves out Ni.", "The formation energy is relative to double hcp La, ferromagnetic fcc Ni and graphite.", "The relaxed crystal is itself among the listed phases, one from Alexandria.", "No lower state came from starting with parallel spins."]}, "run_times": {"relaxation_and_ground_state": ["The learned potential PET-OMat, first guess at the structure, which DFT may not use (12 atoms): 9 s on 4 vCPUs (AMD EPYC).", "r²SCAN single point, 2 runs (12 atoms): 20 s (180 k-points, light settings) and 29 s (48 k-points, spin-polarised) on 4 vCPUs (AMD EPYC).", "r²SCAN single point, 3 runs (12 atoms): from 12 s (180 k-points, spin-polarised, light settings) to 16 s (432 k-points) on 16 vCPUs (AMD EPYC), summing to 42 s.", "r²SCAN relaxation (12 atoms, 225 k-points, 7 steps): 26 s on 16 vCPUs (AMD EPYC).", "r²SCAN single point with band energies (12 atoms, 240 k-points, bands at 314 k-points): 30 s on 16 vCPUs (AMD EPYC).", "Together these used 30 vCPU-minutes."]}}